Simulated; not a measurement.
{"formula": "MgVSiO5", "space_group": "P1", "property": "orbital make-up of the electronic states", "method": {"name": "r²SCAN+U (U = 1 eV on V), with Löwdin's projections of the states", "program": "our DFT code", "known_error": "In our tests on eleven compounds of Cr to Ni, VASP's U, which acts on other orbitals than our DFT code's, gave the d states 1 to 9 points more of the valence edge, in one made the lowest empty state another band's, and moved the d states' centre up by up to 0.4 eV and the anion's p down by up to 0.6 in the five where those were compared, while another choice of orbitals often changes a share by 10 to 60% of itself."}, "notes": ["Our DFT code projects the states on free atoms' orbitals, made orthogonal by Löwdin's method, and our own script averages over energy, so counts and shares are approximate.", "A shell's centre is the mean energy of the middle 80% of its filled states, over all its element's atoms, and its marks are the means around their 10% and 90% points. Its count includes its share of the bonds, so a formally empty shell has one too.", "What a shell has below the lowest energy that is counted, as in the 2s bands of N, O and F, is left out, so its count can be short.", "Energies are from the valence-band top, and states are counted down to −12 eV. A shell may have gaps between its marks, so its centre is a mean and needn't be a level. Weight in a distant band can pull a mark far out, and the centre too.", "The U lowers the filled states of the shell that it acts on and raises the empty ones, so these figures depend on its size.", "The shares of the highest filled and the lowest empty state are means over any states that are degenerate with them. Those within 0.3 eV can differ, since a flatter band nearby can outweigh that state.", "The rest of the states lies in shells that aren't named, such as most elements' outer s, or in no orbital, as between the atoms. Most metals' empty p shells aren't projected on, so their neighbours' counts and shares take in part of that weight.", "The remaining notes are on the crystal's structure and ground state.", "r²SCAN+U can choose the wrong magnetic order, or give one to a crystal that really has none.", "A U can give moments to a compound with one d electron that really has none, as it does the metal SrVO₃, and VO₂, whose ions really pair."], "caution": "The crystal's structure or ground state is in some doubt; see the notes after the results.", "values": {"filled_shells": {"V 3d": {"electrons_per_atom": 2.9, "centre_eV": -3.6, "lower_mark_eV": -6.3, "upper_mark_eV": -0.2}, "Si 3p": {"electrons_per_atom": 0.9, "centre_eV": -5.52, "lower_mark_eV": -6.5, "upper_mark_eV": -3.2}, "O 2p": {"electrons_per_atom": 5.1, "centre_eV": -3.93, "lower_mark_eV": -6.5, "upper_mark_eV": -1.9}}, "shares_within_0.3_eV_of_the_valence_band_top_percent": {"V 3d": 68, "O 2p": 29, "Si 3p": 1, "the rest": 3}, "shares_within_0.3_eV_of_the_conduction_band_bottom_percent": {"V 3d": 78, "O 2p": 19, "Si 3p": 1, "the rest": 2}, "shares_of_the_highest_filled_state_percent": {"V 3d": 60, "O 2p": 37, "the rest": 3}, "shares_of_the_lowest_empty_state_percent": {"V 3d": 82, "O 2p": 15, "the rest": 2}}, "structure": {"cell": {"a": 5.083, "b": 5.325, "c": 6.952, "alpha": 104.85, "beta": 101.59, "gamma": 107.94}, "sites": [["Mg", "1a", 0, 0, 0], ["Mg", "1a", 0.2895, 0.6078, 0.4971], ["V", "1a", 0.6307, 0.287, 0.2165], ["V", "1a", 0.6653, 0.2714, 0.7106], ["Si", "1a", 0.3446, 0.6012, 0.934], ["Si", "1a", 0.9569, 0.9516, 0.4463], ["O", "1a", 0.0712, 0.4888, 0.7217], ["O", "1a", 0.2538, 0.0436, 0.6333], ["O", "1a", 0.3334, 0.3871, 0.0665], ["O", "1a", 0.3471, 0.8992, 0.0738], ["O", "1a", 0.5449, 0.3568, 0.443], ["O", "1a", 0.63, 0.6429, 0.8505], ["O", "1a", 0.6799, 0.9262, 0.5355], ["O", "1a", 0.7517, 0.2213, 0.9415], ["O", "1a", 0.9424, 0.6478, 0.3051], ["O", "1a", 0.9531, 0.1491, 0.2986]], "relaxed_in": "r²SCAN+U (U = 1 eV on V)", "starting_structure": "a calculated one from the Materials Project"}, "ground_state": {"method": "r²SCAN+U", "program": "our DFT code", "energy_above_hull_meV_per_atom": 46, "magnetic_order": "antiferromagnetic", "kind_of_order_is_decided_in_this_method": false}, "notes_on_the_results": {"notes": ["The remaining notes are on the crystal's structure and ground state.", "Learned potentials relaxed some other structures of this formula and put them higher, and DFT didn't calculate them, so one may still be lower.", "The magnetic order is undecided, since the lowest states are too close to rank with confidence.", "The gap depends on the order: in r²SCAN+U and on the same k-points, another state, with a net moment of 1.0 μB per formula unit, has a gap that is 0.08 eV narrower.", "The electrons with a U may settle in several states, and this is the lowest that a search found in this cell."]}, "run_times": {"this_property": ["Our DFT code, r²SCAN+U single point with density of states (32 atoms, 60 k-points, 594-point k-mesh for the density of states, spin-polarised): 6.5 min on 16 vCPUs (AMD EPYC)."]}}